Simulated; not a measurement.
{"material": "amorphous Ti₀.₈Ta₀.₂O₂.₁ on 4H-SiC", "family": "amorphous insulators on GaN and silicon carbide", "design": {"channel": "4H-SiC", "host": "Ti", "guest": "Ta", "share": 0.2, "nitrogen": 0}, "what": "one cell of amorphous Ti₀.₈Ta₀.₂O₂.₁", "formula": "Ta6Ti24O63", "method": "Quenched from the melt with the learned potential PET-MAD, which also gave the vibrations, and relaxed with its cell in r²SCAN (our DFT code). The gap with vibrations is from one snapshot, so its difference from the gap at rest is noisy. A gap is at Γ. It passes over one filled level for every 20 anions, and up to as many empty ones that are spread over fewer than ten atoms. The number of empty levels that are passed over is 1 in r²SCAN, 0 in HSE06, and in dielectric-dependent PBE0 0 at rest and 2 in the snapshot. So those four gaps may not all end on the same level. With no empty level passed over in each, and the same filled ones, the gaps would be 3.38, 4.58, 5.25 and 5.06 eV. Our DFT code is version 0.2.0, and VASP is version 6.6.1, in our patched build r10. PET-MAD gives forces in two ways, as the gradient of its energy and by a quicker direct prediction, which needn't agree with it. This cell was quenched with the gradient, and the glasses in the method's own check against measurements with the direct forces. The optical permittivity is from r²SCAN in VASP.", "check_against_measurements": {"summary": "Barriers for holes were compared with 18 photoemission values from three groups, mostly of simple oxides on GaN. A change of insulator within one group's values was 0.63 eV off, against 1.03 eV for predicting no change, but among the metal oxides alone it was hardly better than predicting no change. Barriers for electrons failed the same check (1.6 eV off, no better than no change), and oxynitrides, the interface's own dipole and the other properties are unchecked.", "properties": {"barrier for holes": {"bar": "missed, with an error in a change of 0.63 eV, where 0.5 was allowed and predicting no change gives 1.03", "least_change_taken_as_resolved": "0.65 eV"}}, "failed": {"barrier for electrons": "an error in a change of 1.63 eV, against a bar of 0.50 and 1.60 for predicting no change"}}, "known_limit": "Against 12 measured cases on GaN and SiC, ten of this method's conduction edges were within about 0.8 eV, as often high as low. MgO's was about 3 eV too low, and that of an oxide of Al and Ti 1.5 eV too high. So a change in the barrier for electrons between insulators was no better than predicting none.", "caveats": ["By our own rule, a cell is partly crystallised if its cations' strongest Bragg peak is over half a perfect crystal's. Glassy ones have 0.15 to 0.4 of it, and some lie between.", "The hybrid's gaps of these glasses can miss those of real films by about 2 eV either way. Silica's is 9.9 eV against a measured 8.9 (Afanas'ev and Stesmans, 2000), and MgO's barriers on GaN are 2.3 eV for holes and 0.1 for electrons, against a measured 1.2 and 2.8 (Supardan and colleagues, 2019)."], "quench_ps": 14.1, "partly_crystallised": false, "density_g_cm3": 3.861, "optical_permittivity_zz": 4.171, "gap_ev": {"r2scan": 3.505, "hse06": 4.576, "dielectric_dependent_pbe0": 5.246, "dielectric_dependent_pbe0_with_vibrations": 5.178}, "cations": {"Ta": {"anions_around": 5.5, "median_bond_angstrom": 1.932}, "Ti": {"anions_around": 4.875, "median_bond_angstrom": 1.857}}, "largest_force_left_ev_angstrom": 0.054, "structure_from_learned_potential": {"lattice_angstrom": [[11.176, 0.0, 0.0], [0.0, 11.176, 0.0], [0.0, 0.0, 11.176]], "sites_fractional": [["O", 0.6337, 0.3292, 0.746], ["Ta", 0.4199, 0.1134, 0.4309], ["O", 0.015, 0.5573, 0.8879], ["O", 0.03, 0.4079, 0.677], ["O", 0.473, 0.6354, 0.0852], ["O", 0.3869, 0.7097, 0.6036], ["O", 0.3264, 0.1155, 0.2937], ["O", 0.0964, 0.8276, 0.4902], ["Ti", 0.8757, 0.7348, 0.2356], ["Ti", 0.2668, 0.0498, 0.6692], ["Ti", 0.7651, 0.659, 0.5698], ["Ti", 0.0854, 0.9317, 0.3569], ["O", 0.2942, 0.2518, 0.475], ["O", 0.7227, 0.4045, 0.9869], ["O", 0.7026, 0.1591, 1.0], ["Ti", 0.0542, 0.6886, 0.9727], ["Ti", 0.5913, 0.1787, 0.7136], ["Ta", 0.169, 0.2358, 0.3504], ["O", 0.649, 0.7002, 0.6742], ["O", 0.2086, 0.6857, 0.0181], ["O", 0.6708, 0.1438, 0.5702], ["O", 0.0209, 0.8114, 0.8594], ["O", 0.3173, 0.0583, 0.8268], ["Ta", 0.6095, 0.4069, 0.4348], ["O", 0.1299, 0.9936, 0.0248], ["Ti", 0.518, 0.7937, 0.6556], ["Ti", 0.9813, 0.5505, 0.7299], ["Ti", 0.0088, 0.9616, 0.9342], ["O", 0.8713, 0.2899, 0.8157], ["O", 0.5283, 0.1231, 0.8568], ["O", 0.2642, 0.3544, 0.2543], ["O", 0.536, 0.7612, 0.3168], ["Ti", 0.7768, 0.2913, 0.1023], ["Ti", 0.2038, 0.3396, 0.1099], ["O", 0.2676, 0.4699, 0.6155], ["Ti", 0.7523, 0.4026, 0.8295], ["O", 0.1341, 0.1855, 0.1859], ["O", 0.1309, 0.6672, 0.6998], ["Ti", 0.3428, 0.5941, 0.993], ["O", 0.746, 0.0875, 0.7646], ["O", 0.0469, 0.3481, 0.3741], ["O", 0.5759, 0.8864, 0.5427], ["O", 0.1571, 0.933, 0.6967], ["O", 0.9271, 0.6765, 0.6201], ["Ti", 0.9735, 0.4512, 0.2634], ["O", 0.9045, 0.9145, 0.6427], ["O", 0.3298, 0.9993, 0.5233], ["O", 0.7248, 0.1545, 0.2164], ["O", 0.8038, 0.0386, 0.4382], ["O", 0.0938, 0.0891, 0.4058], ["Ti", 0.0325, 0.2594, 0.7449], ["O", 0.2929, 0.2054, 0.027], ["Ti", 0.574, 0.6382, 0.2135], ["Ti", 0.6927, 0.1532, 0.3827], ["O", 0.4915, 0.4106, 0.5568], ["O", 0.1888, 0.1922, 0.6871], ["O", 0.3674, 0.9805, 0.0561], ["O", 0.715, 0.5203, 0.5072], ["O", 0.9538, 0.871, 0.2904], ["O", 0.7271, 0.6685, 0.1868], ["O", 0.8165, 0.5285, 0.7476], ["Ta", 0.0455, 0.8166, 0.6449], ["Ti", 0.2723, 0.2245, 0.866], ["O", 0.1224, 0.2909, 0.8801], ["O", 0.9467, 0.6088, 0.3069], ["Ti", 0.7228, 0.0116, 0.1097], ["Ta", 0.8283, 0.065, 0.607], ["Ti", 0.6378, 0.8664, 0.3812], ["O", 0.5655, 0.4949, 0.3004], ["Ti", 0.8364, 0.1441, 0.9096], ["O", 0.4454, 0.1668, 0.6203], ["O", 0.7223, 0.9085, 0.2344], ["O", 0.0682, 0.4378, 0.1355], ["Ti", 0.3591, 0.335, 0.6173], ["O", 0.8318, 0.3942, 0.2171], ["O", 0.9069, 0.2367, 0.036], ["Ti", 0.2894, 0.6119, 0.6863], ["O", 0.1962, 0.9299, 0.242], ["O", 0.3605, 0.6044, 0.8301], ["O", 0.9529, 0.7282, 0.0906], ["O", 0.5339, 0.2474, 0.3937], ["O", 0.298, 0.4462, 0.0227], ["Ta", 0.4695, 0.9834, 0.9221], ["O", 0.8607, 0.9914, 0.0097], ["O", 0.475, 0.8685, 0.7996], ["Ti", 0.2416, 0.0496, 0.137], ["O", 0.7453, 0.3037, 0.4156], ["O", 0.5578, 0.0279, 0.3702], ["O", 0.6035, 0.9462, 0.0188], ["O", 0.9879, 0.0863, 0.8351], ["O", 0.37, 0.3229, 0.7822], ["O", 0.7559, 0.7606, 0.4412], ["O", 0.9454, 0.1762, 0.6142]]}, "structure_after_r2scan": {"lattice_angstrom": [[11.329, -0.075, -0.078], [-0.075, 11.22, 0.087], [-0.078, 0.087, 10.972]], "sites_fractional": [["O", 0.6327, 0.3291, 0.7494], ["Ta", 0.4206, 0.1164, 0.433], ["O", 0.0092, 0.5516, 0.8855], ["O", 0.0335, 0.4049, 0.6685], ["O", 0.4737, 0.6487, 0.0835], ["O", 0.3857, 0.7194, 0.5998], ["O", 0.3219, 0.1178, 0.2947], ["O", 0.0961, 0.8276, 0.4913], ["Ti", 0.8822, 0.7326, 0.2295], ["Ti", 0.2574, 0.0427, 0.6719], ["Ti", 0.7608, 0.6511, 0.5843], ["Ti", 0.0821, 0.9317, 0.3568], ["O", 0.2936, 0.253, 0.4781], ["O", 0.7345, 0.4051, 0.9845], ["O", 0.7053, 0.1606, 0.9975], ["Ti", 0.0565, 0.6839, 0.9662], ["Ti", 0.5941, 0.1783, 0.7136], ["Ta", 0.1679, 0.234, 0.3508], ["O", 0.6421, 0.6901, 0.6843], ["O", 0.2104, 0.6855, 0.0083], ["O", 0.676, 0.1508, 0.5703], ["O", 0.0181, 0.8082, 0.8552], ["O", 0.3177, 0.0593, 0.8273], ["Ta", 0.6103, 0.4104, 0.4255], ["O", 0.1244, 0.9938, 0.0257], ["Ti", 0.5185, 0.7911, 0.6643], ["Ti", 0.9854, 0.5457, 0.7232], ["Ti", 0.001, 0.9541, 0.9404], ["O", 0.8718, 0.2863, 0.8114], ["O", 0.5289, 0.119, 0.8563], ["O", 0.265, 0.3542, 0.2552], ["O", 0.5464, 0.7629, 0.3258], ["Ti", 0.7828, 0.2905, 0.1027], ["Ti", 0.2051, 0.3426, 0.1082], ["O", 0.2757, 0.4764, 0.6046], ["Ti", 0.7572, 0.4001, 0.8245], ["O", 0.1313, 0.1879, 0.1843], ["O", 0.1309, 0.6621, 0.699], ["Ti", 0.3455, 0.5986, 0.9906], ["O", 0.7454, 0.0811, 0.7668], ["O", 0.0514, 0.347, 0.376], ["O", 0.5837, 0.8917, 0.5607], ["O", 0.1577, 0.9237, 0.7048], ["O", 0.9277, 0.6754, 0.6191], ["Ti", 0.9811, 0.4522, 0.2625], ["O", 0.9056, 0.9112, 0.6445], ["O", 0.3326, 0.0031, 0.5307], ["O", 0.7257, 0.156, 0.2179], ["O", 0.7866, 0.0271, 0.4407], ["O", 0.0932, 0.087, 0.4093], ["Ti", 0.0304, 0.2568, 0.7393], ["O", 0.289, 0.2063, 0.027], ["Ti", 0.5781, 0.6499, 0.2129], ["Ti", 0.6853, 0.1554, 0.3845], ["O", 0.4964, 0.4185, 0.5501], ["O", 0.1766, 0.1818, 0.6886], ["O", 0.3628, 0.9825, 0.0605], ["O", 0.7138, 0.5233, 0.5001], ["O", 0.9499, 0.8716, 0.2875], ["O", 0.7311, 0.6769, 0.1833], ["O", 0.8187, 0.5243, 0.7332], ["Ta", 0.0412, 0.8123, 0.6477], ["Ti", 0.2652, 0.2227, 0.8623], ["O", 0.1182, 0.2893, 0.8779], ["O", 0.9529, 0.609, 0.3043], ["Ti", 0.7199, 0.0136, 0.1135], ["Ta", 0.8244, 0.0589, 0.6094], ["Ti", 0.6473, 0.8707, 0.3946], ["O", 0.5685, 0.4992, 0.2874], ["Ti", 0.8378, 0.1417, 0.9105], ["O", 0.4555, 0.1786, 0.6147], ["O", 0.7193, 0.9133, 0.2413], ["O", 0.0731, 0.4421, 0.1323], ["Ti", 0.3661, 0.342, 0.6103], ["O", 0.841, 0.3949, 0.2163], ["O", 0.9098, 0.2341, 0.0385], ["Ti", 0.2901, 0.616, 0.6795], ["O", 0.1931, 0.9298, 0.2452], ["O", 0.3646, 0.6035, 0.8246], ["O", 0.9606, 0.7323, 0.0837], ["O", 0.5321, 0.2501, 0.3874], ["O", 0.3019, 0.4504, 0.0232], ["Ta", 0.4657, 0.9823, 0.9259], ["O", 0.8559, 0.9883, 0.0152], ["O", 0.4714, 0.8625, 0.8098], ["Ti", 0.2398, 0.0517, 0.138], ["O", 0.7413, 0.3065, 0.4095], ["O", 0.5523, 0.0289, 0.3771], ["O", 0.5975, 0.9475, 0.0265], ["O", 0.9831, 0.0791, 0.8384], ["O", 0.3611, 0.3219, 0.7784], ["O", 0.7549, 0.7626, 0.4593], ["O", 0.94, 0.1707, 0.6098]]}, "run_times": ["r²SCAN and HSE06 on the channel's crystal in our DFT code (8 atoms): 8 s on 16 vCPUs (Intel Xeon).", "melt and quench of the insulator on the channel with PET-MAD, 10 runs (273 atoms): 1,350 to 2,821 s each on 16 vCPUs (AMD EPYC).", "r²SCAN relaxation of the stack in our DFT code, 10 runs (369 atoms): 240 to 764 s each on 16 vCPUs (Intel Xeon).", "melt, quench and vibrations of the glass with PET-MAD, on its energy's gradient, 6 runs (93 atoms): 1,934 to 2,154 s each on 4 vCPUs (Intel Xeon).", "r²SCAN relaxation of the glass in our DFT code, 6 runs (93 atoms): 143 to 444 s each on 16 vCPUs (AMD EPYC, Intel Xeon).", "levels of the glass in our DFT code, once with HSE06 and twice with dielectric-dependent PBE0, 6 runs (93 atoms): 207 to 388 s each on 16 vCPUs (AMD EPYC, Intel Xeon)."]}